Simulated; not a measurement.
{"formula": "NaIrF6", "space_group": "R-3", "property": "relaxed structure and formation energy", "method": {"name": "r²SCAN", "program": "our DFT code", "known_error": "On oxides and halides in our tests, it missed measured formation enthalpies by 0.07 eV per atom and volumes by 1% on average. Its competing phases and elements may have used any of our builds. Put on one zero, their energies agreed within 0.13 meV per atom in nine of ten, but about one magnetic run in fifty ended in another state."}, "notes": ["The values with spin–orbit coupling rest on a further run, with no atom moved and the spins started along c. All the others leave it out. In our tests on six compounds, our DFT code and VASP differed by 0.01 eV per atom on average in the coupling's effect on the formation energy.", "The hull is built from a list of measured and predicted phases of these elements, in the same method. Most of those were relaxed by a learned potential and then loosely by DFT, which in a few left the potential's cell as it was.", "In our tests the cohesive energies of 22 transition metals missed by 0.4 eV per atom on average, and a compound carries its elements' errors in proportion.", "The formation energy is relative to bcc Na, fcc Ir and F₂ molecules.", "Our list of phases has no other structure of this formula, so none was compared.", "Its gap is called direct or indirect in the zone of the magnetic cell, which is twice as large as the crystal's primitive cell and folds its bands.", "The magnetic orders were compared without spin–orbit coupling, which is strong on Ir, and can change which is lowest.", "r²SCAN can choose the wrong magnetic order, or give one to a crystal that really has none."], "caution": "Some of these results are doubtful; see the notes after them.", "values": {"formation_energy_eV_per_atom": -2.08, "energy_above_hull_meV_per_atom": 0, "cohesive_energy_eV_per_atom": 3.76, "band_gap_eV": 0.47, "gap_is_direct": true, "least_direct_gap_eV": 0.47, "density_g_per_cm3": 4.71, "volume_Å3_per_atom": 14.5, "magnetic_order": "antiferromagnetic", "kind_of_order_is_decided_in_this_method": false, "net_moment_μB_per_formula_unit": 0.0, "formation_energy_with_spin_orbit_eV_per_atom": -2.11, "band_gap_with_spin_orbit_eV": 0.52, "dimensions_of_bonding": 3, "is_polar": false, "nearest_neighbours_Å": {"Ir–F": 1.89, "Na–F": 2.28}, "neighbours": {"Na": "6 F at 2.28 Å [NaF₆ octahedron]", "Ir": "6 F at 1.89 Å [IrF₆ octahedron]", "F": "1 Ir at 1.89 Å and 1 Na at 2.28 Å"}, "shortest_distances_of_other_pairs_Å": {"Na–Ir": 3.89}, "lowest_mixture_of_other_formulas": [{"formula": "Na2IrF6", "space_group": "P4_2/mnm", "share_of_atoms": 0.562, "formation_energy_eV_per_atom": -2.352, "structure_is_from": "OQMD"}, {"formula": "IrF6", "space_group": "Pnma", "share_of_atoms": 0.438, "formation_energy_eV_per_atom": -1.634, "structure_is_from": "the Materials Project"}], "energy_above_that_mixture_meV_per_atom": -42}, "structure": {"cell": {"a": 5.196, "c": 14.889}, "sites": [["Na", "3a", 0, 0, 0], ["Ir", "3b", 0, 0, 0.5], ["F", "18f", 0.037, 0.3751, 0.2413]], "relaxed_in": "r²SCAN", "before_relaxation": {"source": "a calculated one, made by putting other elements into a structure from the Materials Project or the Crystallography Open Database and relaxing it with the learned potential PET-OMat", "space_group": "R-3", "cell": {"a": 5.506, "c": 15.146}, "sites": [["Na", "3a", 0, 0, 0], ["Ir", "3b", 0, 0, 0.5], ["F", "18f", 0.0346, 0.4033, 0.2403]]}}, "notes_on_the_results": {"notes": ["DFT reaches this structure both by itself and after a learned potential has taken the relaxation's first steps. No distortion of lower symmetry was looked for, except any that an order of spins or orbitals brings, so the crystal may be unstable against one.", "The lowest orders that were compared lie within 1 meV per magnetic atom of each other, so in this method the crystal would order only below about 10 K, if at all, unless other pairs of spins couple more strongly.", "Through its 6 F, Na shares corners with 6 Ir. Through its 6 F, Ir shares corners with 6 Na.", "The relaxed crystal is itself among the listed phases, one built by analogy with a form of LiIrF₆.", "The magnetic order is undecided, since the lowest states are too close to rank with confidence.", "A distortion to a lower symmetry strains the crystal by up to 0.8% and shifts atoms by up to 0.03 Å, which is averaged out in the structure that is given. Before that averaging, Ir has 6 F (4 at 1.88 and 2 at 1.90 Å).", "Without a U, the gap in r²SCAN of a compound with moments on an open d shell can be several times too narrow.", "By the formula's charges, its Ir has four 5d electrons, and in an octahedron spin–orbit coupling usually leaves such an ion with no moment (J = 0). So the real crystal may well have no moments on Ir, and no order of them. In our tests K₂OsBr₆ and Ba₂YIrO₆ kept their moments even with the coupling, though both are really non-magnetic (Warzanowski et al., doi:10.1103/PhysRevB.108.125120, 2023; and Hammerath et al., arXiv:1707.06027, 2017)."]}, "run_times": {"relaxation_and_ground_state": ["Our DFT code, r²SCAN single point, 8 runs (spin-polarised): from 6 s (8 atoms, 4×4×4 k-mesh) to 27 s (8 atoms, 800 k-points) on 4 vCPUs, summing to 1.9 min.", "Our DFT code, r²SCAN relaxation, 2 runs (8 atoms, spin-polarised): 71 s (5×5×5 k-mesh, 8 steps) and 4.5 min (432 k-points, 9 steps) on 4 vCPUs (Intel Xeon).", "Our DFT code, r²SCAN single point, 17 runs: from 6 s (8 atoms, 5×5×5 k-mesh, spin-polarised, light settings) to 1.9 min (32 atoms, 64 k-points, spin-polarised, light settings) on 4 vCPUs, summing to 6.9 min.", "Our DFT code, r²SCAN relaxation (16 atoms, 80 k-points, spin-polarised, 8 steps): 35 s on 16 vCPUs (Intel Xeon).", "Our DFT code, r²SCAN relaxation (8 atoms, 180 k-points, spin-polarised, 13 steps): 1.9 min on 4 vCPUs (Intel Xeon Platinum 8488C).", "Our DFT code, r²SCAN single point with band energies (16 atoms, 168 k-points, bands at 293 k-points, spin-polarised): 4 s on one H100 GPU.", "Our DFT code, r²SCAN single point with band energies (16 atoms, 168 k-points, bands at 30 k-points, spin-polarised): 31 s on 4 vCPUs (AMD EPYC 9R45).", "Our DFT code, r²SCAN single point with band energies (16 atoms, 60 k-points, bands at 14 k-points, spin-polarised): 9 s on 16 vCPUs (Intel Xeon Platinum 8488C).", "Our DFT code, r²SCAN+SOC single point with band energies (16 atoms, 60 k-points, bands at 14 k-points): 95 s on 4 vCPUs (Intel Xeon 6975P-C).", "Together these used 86 vCPU-minutes and 4 s of an H100."]}}